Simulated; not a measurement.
{"formula": "LiMnO(PO4)", "space_group": "P-1", "property": "infrared spectrum", "method": {"name": "r²SCAN+U (U = 1.7 eV on Mn), from the harmonic vibrations at Γ and the Born charges, with those charges from Berry phases, and with the electronic permittivity in HSE06", "program": "dft", "known_error": "In our tests of r²SCAN on 200 measured infrared and Raman lines of 41 crystals, half of the frequencies were within 1.6% and nine in ten within 7%, soft ones worst, but no intensity was compared with a measurement; none of those tests was on a magnet."}, "notes": ["In our tests HSE06's electronic permittivity was 5% below the measured one in MnO, and 7 to 25% below PBEsol+U's in four oxides.", "By symmetry, the optical modes are 21Ag, seen in Raman spectra alone; and 24Au, seen in infrared spectra alone.", "Only a few kinds of bond are examined in naming a mode's motion, so it may also stretch others.", "The lines are at their harmonic, transverse frequencies. Stability away from Γ wasn't calculated. Intensities are areas, averaged over directions and for a mole of the formula as it's written. A relative one has the largest as 100, and is null where symmetry forbids the line. Only the main shares of the kinetic energy are given.", "The remaining notes are on the crystal's structure and ground state.", "In our tests on oxides, the gap in r²SCAN with a U missed measured ones by 0.5 eV on average, and was about as often too wide as too narrow.", "r²SCAN+U can choose the wrong magnetic order, or give one to a crystal that really has none."], "values": {"infrared_active_lines": 24, "strongest_line_cm-1": 564, "its_intensity_km_per_mol": 2732, "total_intensity_km_per_mol": 11023, "highest_polar_longitudinal_frequency_cm-1": 1177, "lines": [{"frequency_cm-1": 97, "symmetry": "Au", "relative_intensity": 5, "raman_active": false, "kinetic_energy": "Li 87%"}, {"frequency_cm-1": 111, "symmetry": "Ag", "relative_intensity": null, "raman_active": true, "kinetic_energy": "O 59%, Li 35%"}, {"frequency_cm-1": 135, "symmetry": "Ag", "relative_intensity": null, "raman_active": true, "kinetic_energy": "O 59%, Li 36%"}, {"frequency_cm-1": 157, "symmetry": "Au", "relative_intensity": 0, "raman_active": false, "kinetic_energy": "O 76%, Mn 18%", "motion": "turns PO₄ groups"}, {"frequency_cm-1": 168, "symmetry": "Ag", "relative_intensity": null, "raman_active": true, "kinetic_energy": "O 73%, P 17%", "motion": "shifts PO₄ groups"}, {"frequency_cm-1": 192, "symmetry": "Au", "relative_intensity": 0, "raman_active": false, "kinetic_energy": "O 64%, Mn 26%", "motion": "turns PO₄ groups"}, {"frequency_cm-1": 214, "symmetry": "Ag", "relative_intensity": null, "raman_active": true, "kinetic_energy": "O 67%, Li 22%"}, {"frequency_cm-1": 253, "symmetry": "Au", "relative_intensity": 4, "raman_active": false, "kinetic_energy": "O 43%, Mn 30%, Li 26%"}, {"frequency_cm-1": 287, "symmetry": "Ag", "relative_intensity": null, "raman_active": true, "kinetic_energy": "O 63%, Li 30%"}, {"frequency_cm-1": 293, "symmetry": "Au", "relative_intensity": 14, "raman_active": false, "kinetic_energy": "Mn 54%, O 28%"}, {"frequency_cm-1": 299, "symmetry": "Ag", "relative_intensity": null, "raman_active": true, "kinetic_energy": "O 45%, Li 45%"}, {"frequency_cm-1": 299, "symmetry": "Au", "relative_intensity": 4, "raman_active": false, "kinetic_energy": "O 57%, Li 25%"}, {"frequency_cm-1": 302, "symmetry": "Ag", "relative_intensity": null, "raman_active": true, "kinetic_energy": "O 73%, P 18%"}, {"frequency_cm-1": 310, "symmetry": "Au", "relative_intensity": 6, "raman_active": false, "kinetic_energy": "O 50%, Mn 32%, Li 16%"}, {"frequency_cm-1": 321, "symmetry": "Au", "relative_intensity": 9, "raman_active": false, "kinetic_energy": "Mn 49%, O 42%"}, {"frequency_cm-1": 325, "symmetry": "Ag", "relative_intensity": null, "raman_active": true, "kinetic_energy": "O 74%, P 18%"}, {"frequency_cm-1": 353, "symmetry": "Au", "relative_intensity": 2, "raman_active": false, "kinetic_energy": "O 62%, Mn 25%"}, {"frequency_cm-1": 361, "symmetry": "Ag", "relative_intensity": null, "raman_active": true, "kinetic_energy": "O 88%"}, {"frequency_cm-1": 362, "symmetry": "Au", "relative_intensity": 8, "raman_active": false, "kinetic_energy": "O 50%, Mn 42%"}, {"frequency_cm-1": 389, "symmetry": "Au", "relative_intensity": 17, "raman_active": false, "kinetic_energy": "O 58%, Mn 23%"}, {"frequency_cm-1": 395, "symmetry": "Ag", "relative_intensity": null, "raman_active": true, "kinetic_energy": "O 70%, Li 23%"}, {"frequency_cm-1": 400, "symmetry": "Au", "relative_intensity": 10, "raman_active": false, "kinetic_energy": "O 63%, Mn 31%"}, {"frequency_cm-1": 414, "symmetry": "Ag", "relative_intensity": null, "raman_active": true, "kinetic_energy": "O 95%", "motion": "bends PO₄ groups"}, {"frequency_cm-1": 436, "symmetry": "Au", "relative_intensity": 7, "raman_active": false, "kinetic_energy": "O 51%, Mn 37%"}, {"frequency_cm-1": 483, "symmetry": "Ag", "relative_intensity": null, "raman_active": true, "kinetic_energy": "O 77%, Li 19%", "motion": "bends PO₄ groups"}, {"frequency_cm-1": 490, "symmetry": "Au", "relative_intensity": 8, "raman_active": false, "kinetic_energy": "O 60%, Li 18%", "motion": "bends PO₄ groups"}, {"frequency_cm-1": 527, "symmetry": "Au", "relative_intensity": 19, "raman_active": false, "kinetic_energy": "Li 43%, O 39%"}, {"frequency_cm-1": 530, "symmetry": "Ag", "relative_intensity": null, "raman_active": true, "kinetic_energy": "O 52%, Li 40%"}, {"frequency_cm-1": 545, "symmetry": "Au", "relative_intensity": 17, "raman_active": false, "kinetic_energy": "Mn 49%, O 48%", "motion": "stretches Mn–O"}, {"frequency_cm-1": 564, "symmetry": "Au", "relative_intensity": 100, "raman_active": false, "kinetic_energy": "O 86%", "motion": "stretches Mn–O"}, {"frequency_cm-1": 575, "symmetry": "Au", "relative_intensity": 4, "raman_active": false, "kinetic_energy": "O 70%", "motion": "bends PO₄ groups"}, {"frequency_cm-1": 587, "symmetry": "Ag", "relative_intensity": null, "raman_active": true, "kinetic_energy": "O 75%, P 17%", "motion": "bends PO₄ groups"}, {"frequency_cm-1": 602, "symmetry": "Ag", "relative_intensity": null, "raman_active": true, "kinetic_energy": "O 73%, P 25%", "motion": "bends PO₄ groups"}, {"frequency_cm-1": 615, "symmetry": "Au", "relative_intensity": 0, "raman_active": false, "kinetic_energy": "O 59%, P 23%", "motion": "bends PO₄ groups"}, {"frequency_cm-1": 618, "symmetry": "Ag", "relative_intensity": null, "raman_active": true, "kinetic_energy": "O 71%, P 22%", "motion": "bends PO₄ groups"}, {"frequency_cm-1": 637, "symmetry": "Au", "relative_intensity": 1, "raman_active": false, "kinetic_energy": "O 67%, P 19%", "motion": "bends PO₄ groups"}, {"frequency_cm-1": 772, "symmetry": "Ag", "relative_intensity": null, "raman_active": true, "kinetic_energy": "O 97%", "motion": "stretches Mn–O"}, {"frequency_cm-1": 954, "symmetry": "Au", "relative_intensity": 31, "raman_active": false, "kinetic_energy": "O 68%, P 31%", "motion": "stretches P–O antisymmetrically"}, {"frequency_cm-1": 979, "symmetry": "Au", "relative_intensity": 54, "raman_active": false, "kinetic_energy": "O 64%, P 36%", "motion": "stretches P–O antisymmetrically"}, {"frequency_cm-1": 983, "symmetry": "Ag", "relative_intensity": null, "raman_active": true, "kinetic_energy": "O 85%, P 15%", "motion": "stretches P–O"}, {"frequency_cm-1": 986, "symmetry": "Au", "relative_intensity": 45, "raman_active": false, "kinetic_energy": "O 70%, P 29%", "motion": "stretches P–O antisymmetrically"}, {"frequency_cm-1": 1010, "symmetry": "Ag", "relative_intensity": null, "raman_active": true, "kinetic_energy": "O 65%, P 35%", "motion": "stretches P–O antisymmetrically"}, {"frequency_cm-1": 1035, "symmetry": "Au", "relative_intensity": 36, "raman_active": false, "kinetic_energy": "O 78%, P 21%", "motion": "stretches P–O"}, {"frequency_cm-1": 1046, "symmetry": "Ag", "relative_intensity": null, "raman_active": true, "kinetic_energy": "O 73%, P 27%", "motion": "stretches P–O antisymmetrically"}, {"frequency_cm-1": 1098, "symmetry": "Ag", "relative_intensity": null, "raman_active": true, "kinetic_energy": "O 66%, P 33%", "motion": "stretches P–O antisymmetrically"}]}, "structure": {"cell": {"a": 5.089, "b": 5.196, "c": 6.82, "alpha": 106.54, "beta": 106.98, "gamma": 99.7}, "sites": [["Li", "2i", 0.2751, 0.6523, 0.2514], ["Mn", "1a", 0, 0, 0], ["Mn", "1b", 0, 0, 0.5], ["P", "2i", 0.3217, 0.649, 0.757], ["O", "2i", 0.1016, 0.9466, 0.2601], ["O", "2i", 0.1054, 0.666, 0.8764], ["O", "2i", 0.2583, 0.7874, 0.5831], ["O", "2i", 0.3094, 0.3412, 0.648], ["O", "2i", 0.3739, 0.2281, 0.0744]], "relaxed_in": "r²SCAN+U (U = 1.7 eV on Mn)", "starting_structure": "a calculated one from the Materials Project"}, "ground_state": {"method": "r²SCAN+U", "program": "dft", "energy_above_hull_meV_per_atom": 18, "magnetic_order": "antiferromagnetic"}, "notes_on_the_results": {"notes": ["The Born charges, as means over directions and each element's atoms, are 1.14 for Li, 5.30 for Mn, 4.51 for P and −2.19 for O. A line's dipole needn't follow from the mean Born charges, since their principal values run from 3.10 to 7.89 for Mn and from −6.38 to −0.88 for O."]}, "run_times": {"this_property": ["r²SCAN+U finite-difference Γ-point phonons with their ground state (32 atoms, 64 k-points, spin-polarised): 15 min on 16 vCPUs (AMD EPYC).", "r²SCAN+U single point with Berry-phase polarisation, 49 runs (32 atoms, 90 k-points, spin-polarised): 17 to 56 s each on 16 vCPUs (AMD EPYC), summing to 33 min.", "HSE06 single point (32 atoms, 18 k-points, spin-polarised): 36 s on 16 vCPUs (AMD EPYC).", "HSE06 DFPT permittivity and Born charges with their ground state (32 atoms, 18 k-points, further k-points of its own for the field's response, spin-polarised): 4.7 min on 32 vCPUs (AMD EPYC).", "Together these used 15 vCPU-hours."]}}